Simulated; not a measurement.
{"formula": "Cd3BeSe4", "space_group": "P-43m", "property": "Bader charges", "method": {"name": "r²SCAN+rVV10, with Bader's analysis of the density", "program": "our DFT code", "known_error": "In our tests on over 100 crystals, our DFT code's and VASP's mean charges of an element differed by 0.01 e in the median, and by about 0.3 e at most, in perchlorates, where our DFT code's match a calculation with all the electrons."}, "notes": ["A Bader charge is not an oxidation state: in a salt it's usually smaller, and in an alloy it also counts how the atoms share the space.", "Our own script averages the atoms' charges, and gives any maximum of the density on a bond between two like atoms of a non-metal or metalloid to those atoms.", "The remaining notes are on the crystal's structure and ground state.", "The gap in r²SCAN+rVV10 is typically 20 to 30% too narrow, by our tests."], "values": {"mean_charges_e": {"Cd": 0.8, "Be": 1.64, "Se": -1.01}, "mean_basin_volumes_Å3": {"Cd": 21.7, "Be": 2.5, "Se": 33.2}}, "structure": {"cell": {"a": 5.855}, "sites": [["Cd", "3c", 0, 0.5, 0.5], ["Be", "1a", 0, 0, 0], ["Se", "4e", 0.2238, 0.2238, 0.2238]], "relaxed_in": "r²SCAN+rVV10", "starting_structure": "a calculated one from the Alexandria database"}, "ground_state": {"method": "r²SCAN+rVV10", "program": "our DFT code", "energy_above_hull_meV_per_atom": 37, "magnetic_order": "none"}, "run_times": {"this_property": ["Our DFT code, r²SCAN+rVV10 single point with Bader charges (8 atoms, 256 k-points): 14 s on 4 vCPUs (AMD EPYC)."]}}